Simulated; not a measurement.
{"material": "amorphous Ge₄₂As₇Te₂₉Se₂₂", "nominal_atomic_percent": {"As": 7.0, "Ge": 42.0, "Se": 22.0, "Te": 29.0}, "how_its_cells_were_made": "A learned potential (a NEP) cooled 6 melts of about 100 atoms (starting temperature 1200 K) at 0.7 K/ps, under 0.3 GPa, and another, PET-MAD, annealed them. VASP, in r²SCAN+rVV10 without spin, then relaxed each glass's atoms and volume at 0 K. The melts were cooled under a load, which was chosen to bring six trial glasses near their measured densities. So fast a quench leaves more disorder than a real glass has, and the composition may really crystallise or unmix.", "cell": "Number 3 of 6. One cell's values scatter about the glass's.", "atoms_in_the_cell": {"As": 6, "Ge": 42, "Se": 22, "Te": 29}, "structure": {"method": "A learned potential's quench, last relaxed in r²SCAN+rVV10 by our DFT code.", "cubic_cell_side_angstrom": 14.269, "positions_angstrom": {"As": [[10.03, 6.77, 3.35], [13.63, 3.37, 6.19], [11.71, 13.22, 3.1], [7.56, 7.11, 3.18], [2.82, 3.18, 2.34], [0.6, 4.29, 2.57]], "Ge": [[10.38, 6.35, 0.92], [13.04, 12.86, 11.96], [0.48, 4.08, 10.1], [3.64, 0.21, 0.09], [3.17, 9.75, 5.44], [3.34, 13.08, 3.62], [13.74, 10.62, 5.13], [12.96, 8.28, 4.48], [1.11, 9.96, 9.75], [12.64, 2.0, 7.97], [10.51, 0.89, 4.11], [7.16, 12.76, 9.97], [6.37, 1.3, 7.67], [1.75, 0.86, 7.38], [9.78, 4.02, 6.64], [6.57, 6.71, 9.78], [12.71, 6.34, 0.02], [10.2, 1.25, 11.93], [6.29, 7.44, 13.3], [7.54, 9.97, 6.81], [7.77, 12.4, 4.15], [7.17, 5.09, 13.03], [0.7, 6.45, 11.12], [3.78, 7.31, 13.59], [2.88, 3.82, 13.55], [11.33, 13.66, 0.65], [5.69, 0.77, 12.53], [2.65, 2.97, 4.86], [1.63, 8.33, 12.62], [9.26, 11.41, 13.4], [5.14, 7.76, 6.8], [9.35, 11.9, 10.87], [4.79, 11.05, 0.66], [9.66, 4.39, 4.06], [12.84, 10.09, 8.63], [6.09, 3.67, 4.9], [1.47, 6.59, 2.54], [3.97, 1.0, 10.57], [3.5, 11.67, 11.6], [10.21, 9.93, 6.81], [5.64, 12.67, 7.65], [7.58, 8.36, 0.96]], "Se": [[5.11, 13.3, 1.76], [1.87, 1.11, 1.54], [8.24, 0.55, 3.84], [14.04, 0.25, 8.71], [7.39, 4.67, 10.69], [4.37, 6.68, 8.97], [0.04, 10.0, 12.05], [3.48, 5.57, 11.93], [11.78, 11.53, 13.84], [7.11, 8.46, 11.32], [0.85, 7.54, 9.01], [4.54, 2.48, 8.81], [4.75, 11.86, 5.34], [8.17, 12.39, 6.69], [7.09, 10.63, 1.38], [3.41, 9.37, 10.96], [11.02, 13.62, 10.49], [9.76, 8.43, 14.23], [5.65, 10.26, 8.34], [9.32, 4.47, 14.07], [1.34, 10.93, 6.58], [7.34, 3.73, 6.99]], "Te": [[7.88, 7.26, 7.55], [14.03, 4.13, 0.09], [5.95, 12.01, 12.37], [10.13, 11.22, 3.31], [12.03, 11.94, 6.75], [0.05, 8.2, 1.01], [11.47, 2.95, 2.85], [7.47, 3.83, 2.73], [0.32, 1.23, 4.98], [12.95, 0.82, 13.53], [12.05, 7.94, 7.05], [4.0, 6.62, 1.82], [4.84, 1.35, 5.0], [12.14, 3.61, 9.96], [1.14, 7.26, 5.05], [0.05, 12.03, 2.96], [5.61, 3.2, 14.02], [7.72, 1.09, 10.39], [6.66, 9.41, 4.36], [1.74, 2.13, 11.58], [1.98, 12.53, 13.55], [10.35, 1.29, 6.8], [3.11, 13.0, 9.36], [12.34, 6.69, 11.77], [1.59, 3.74, 7.63], [8.89, 14.1, 14.03], [4.29, 5.49, 5.17], [2.53, 10.52, 2.79], [10.25, 9.74, 9.6]]}}, "density": {"method": "The volume that VASP's r²SCAN+rVV10 gave after the learned potential's quench.", "known_error": "It was about 4% under the measured density in 32 chalcogenide glasses and films.", "g_per_cm3": 5.11}, "thermal_conductivity": {"method": "Calculated by the harmonic theory of Allen and Feldman, in r²SCAN+rVV10 without spin, by our plane-wave PAW DFT code. That relaxed the cell's atoms again at its volume, to 0.003 eV/Å, and found its force constants by perturbation theory, at 300 eV and Γ. They were interpolated to 4×4×4 wavevectors. The long-ranged forces of the Born charges are left out in this cell, where the filled and empty levels at that k-point, which may be a defect's, lie within 0.5 eV, and the levels there are smeared by 0.05 eV. A mode's diffusivity sums its couplings to the others by the heat flux, and we gave that sum's delta function a Gaussian's standard deviation of 0.36 meV, which is four spacings of the lower half of the modes. The modes have Bose–Einstein statistics, and the structure is frozen at every temperature. Anharmonicity, the long free paths of sound waves, any electrons' heat and a film's interfaces are left out.", "known_error": "It usually reads low, and it failed its check on changes. For about 35 chalcogenide glasses and films at room temperature, it gave a median of about 0.75 of the measured value, and 0.6 to 1.15 for eight in ten. Most bulk selenides read about 0.7, as did Ge₂Sb₂Te₅, the best-measured film, while one laboratory's films and two Te-rich glasses mostly read high. It followed the changes among bulk Ge–Ga–Se glasses, but among like tellurides it did worse than assuming none. Other temperatures are unchecked, and many such glasses soften or crystallise below 600 K.", "at_300_k_w_per_m_k": 0.163, "along_x_y_and_z_at_300_k_w_per_m_k": [0.176, 0.148, 0.165], "by_temperature_w_per_m_k": {"100 K": 0.15, "150 K": 0.158, "200 K": 0.161, "250 K": 0.162, "300 K": 0.163, "400 K": 0.164, "500 K": 0.164, "600 K": 0.164}}, "run_times": ["r²SCAN+rVV10 relaxation, perturbation theory and Allen–Feldman sums in our DFT code (99 atoms): 709 s on 16 vCPUs (AMD EPYC)."]}